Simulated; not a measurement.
{"formula": "Hg2NbCl5", "space_group": "I4mm", "property": "band gap", "method": {"name": "HSE06, without phonons or spin–orbit coupling", "program": "dft", "known_error": "In our tests HSE06 left no gap in two magnets that are measured to have one of about 1 eV or more."}, "notes": ["The calculation keeps the crystal's symmetry, so it could miss a gap that needs orbitals or charges to order, or atoms to pair.", "Spin–orbit coupling, which is left out, can open a gap in a partly filled 4d or 5d shell.", "An atomic sphere holds only a third to three quarters of a 4d or 5d ion's spin.", "The remaining notes are on the crystal's structure and ground state.", "Without a U, r²SCAN+rVV10 can turn an insulating oxide or halide with moments into a metal.", "r²SCAN+rVV10 can give a metal moments that are too large, or that the real one lacks, and can choose the wrong order."], "values": {"band_gap_eV": 0.0, "sizes_of_the_largest_moments_within_atomic_spheres_μB": {"Nb": 0.33}}, "structure": {"cell": {"a": 8.996, "c": 5.588}, "sites": [["Hg", "4b", 0, 0.5, 0], ["Nb", "2a", 0, 0, 0.1959], ["Cl", "2a", 0, 0, 0.5983], ["Cl", "8c", 0.1781, 0.1781, 0.0923]], "relaxed_in": "r²SCAN+rVV10", "starting_structure": "a calculated one from the Alexandria database"}, "ground_state": {"method": "r²SCAN+rVV10", "program": "dft", "energy_above_hull_meV_per_atom": 77, "band_gap_eV": 0.0, "band_gap_with_spin_orbit_eV": 0.0, "magnetic_order": "antiferromagnetic"}, "run_times": {"this_property": ["HSE06 single point with band energies (16 atoms, 45 k-points, bands at 4 k-points, spin-polarised): 81 s on 16 vCPUs (Intel Xeon).", "HSE06 single point with band energies (16 atoms, 45 k-points, bands at 4 k-points, spin-polarised): 67 s on 32 vCPUs (Intel Xeon).", "PBEsol+U single point, 2 runs (16 atoms, 8 k-points, spin-polarised): 14 s each on 4 vCPUs (Intel Xeon).", "PBEsol+U search for the lowest filling of the orbitals (16 atoms, 8 k-points, spin-polarised, light settings): 2.5 min on 4 vCPUs (Intel Xeon).", "Together these used 69 vCPU-minutes."]}}